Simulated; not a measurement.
{"formula": "In2O3", "space_group": "R-3c", "property": "point defect", "of": {"defect": "N on O's site"}, "method": {"name": "HSE06 supercell at one k-point, with the atoms held where r²SCAN left them after a search in PBEsol, and corrected for its size", "program": "VASP 6.6.1, with our DFT code for the band gap and the permittivities, and pydefect 0.10.1 for the correction", "known_error": "Only two deep acceptors' levels were checked, which were 0.06 and 0.13 eV deeper than measured."}, "notes": ["Charges from +3 to −1 were calculated, in a supercell of 60 atoms whose images lie 9.7 Å apart. There, at one mean-value k-point, away from Γ, VASP relaxed 17 defect structures with PBEsol, and then, with r²SCAN, the best at each charge that the defect held. A relaxation stops, often at its first step in the second functional, once it is predicted to gain under 4 meV more in the first or 8 meV in the second, and that gain is counted. One that runs out of steps may have up to 50 meV left. The size correction (after Kumagai and Oba) uses a static permittivity of 11.1 to 14.0 by axis.", "Each charge's spin was chosen in PBEsol, at a k-point that splits degenerate levels, so a higher one may be the true one. Only the nearest neighbours are listed, so longer bonds may be left out.", "The remaining notes are on the crystal's structure and ground state.", "The measured crystal that matches it was made under high pressure, and may be only metastable at normal pressure.", "A real form can lie above another if it is made at high pressure or temperature. DFT can also misrank two forms, as r²SCAN puts rutile above anatase, and hcp Co above bcc.", "The gap of an oxide of Zn, Cd, In or tetravalent Sn in r²SCAN is often half the real one."], "caution": "Some of these results are doubtful; see the notes after them.", "values": {"host_band_gap_eV": 2.74, "stable_charges": null, "transition_levels": [{"charges": "+3/+2", "above_valence_band_eV": 1.09, "below_conduction_band_eV": 1.65}, {"charges": "+2/0", "above_valence_band_eV": null, "below_conduction_band_eV": null}, {"charges": "0/-1", "above_valence_band_eV": 2.16, "below_conduction_band_eV": 0.58}]}, "structure": {"cell": {"a": 5.508, "c": 14.561}, "sites": [["In", "12c", 0, 0, 0.143], ["O", "18e", 0.2966, 0, 0.25]], "relaxed_in": "r²SCAN", "starting_structure": "a measured one from the Crystallography Open Database"}, "ground_state": {"method": "r²SCAN", "program": "our DFT code", "energy_above_hull_meV_per_atom": 21, "magnetic_order": "none"}, "notes_on_the_results": {"notes": ["VASP then ran HSE06 on five of the defect's structures and on the perfect cell, with the atoms held. Those are the states that were stable in r²SCAN or might become so, and the hybrid hasn't tested any other charge. The valence-band top is the perfect cell's highest level, moved by r²SCAN's step from its k-point to the true top, and the gap of 2.7 eV is HSE06's by our DFT code.", "The study in r²SCAN has these doubts. The closed shell at a charge of +1 came out unstable beside a stable open one, from whose structure it wasn't started. So a lower form or spin of it may have been missed, and its energy and levels aren't settled. That charge may be the lowest in mid-gap, so the energy there isn't settled. The hybrid ran only on its structures, so a level beside a charge of +1 isn't settled here either.", "As the Fermi level rises through the gap, the defect's charge seems to go from +3 to +2, then 0, then −1. (+3/+2) lies 1.09 eV above the valence-band top and 1.65 eV below the conduction-band bottom. (+2/0) isn't settled, and came out 1.41 eV above the valence-band top and 1.33 eV below the conduction-band bottom. It takes more than one electron at once (negative U), and there the charge +1 lies 0.20 eV higher. (0/−1) lies 2.16 eV above the valence-band top and 0.58 eV below the conduction-band bottom.", "Counting from the valence-band top, the study from r²SCAN's energies, in the same gap, has (+3/+2) at 1.11 eV; (+2/0) at 1.31 eV; (0/−1) at 2.25 eV. Not all of that study's levels are settled.", "At a charge of −1, it has 4 In at 2.09 to 2.18 Å, where O had 4 In at 2.13 to 2.26 Å. At a charge of 0, with one unpaired electron and 77% of the atoms' spin on one N, it has 4 In at 2.14 to 2.30 Å, where O had 4 In at 2.13 to 2.26 Å. At a charge of +2, with one unpaired electron and 66% of the atoms' spin on one N, it has 1 O at 1.39 Å and 2 In at 2.14 to 2.25 Å, where O had 4 In at 2.13 to 2.26 Å (of which 2 In are now 2.64 to 3.59 Å away), and lies 1.2 Å off the site. At a charge of +3, with two unpaired electrons and 83% of the atoms' spin on one N and one O, it has 1 O at 1.28 Å and 1 In at 2.28 Å, where O had 4 In at 2.13 to 2.26 Å (of which 3 In are now 2.36 to 3.65 Å away), and lies 1.3 Å off the site, and one O atom has moved 0.8 Å towards the defect's site.", "At a charge of +3, HSE06 leaves a force of 1.1 eV/Å, net of any in the perfect cell, on an atom, so that state might gain up to some tenths of an eV by relaxing.", "HSE06 often makes so wide a gap too narrow, by a few tenths of an eV or, in the widest, by over 2 eV, so levels may lie further from one edge or both than is given, and one just inside the true gap may be missed.", "The remaining notes are on the crystal's structure and ground state.", "The crystal lies 21 meV per atom above another structure of this formula, a measured one (COD 2310009) in space group Ia-3."]}, "run_times": {"this_property": ["Our DFT code, r²SCAN single point (10 atoms, 4×4×4 k-mesh): 6 s on 4 vCPUs (Intel Xeon Platinum 8488C).", "Our DFT code, HSE06 single point with band energies, 2 runs (10 atoms, 4×4×4 k-mesh, bands at 1 k-point): 9 to 13 s each on 16 vCPUs (AMD EPYC).", "Our DFT code, r²SCAN single point with band energies (10 atoms, 196 k-points, bands at 4 k-points): 11 s on 4 vCPUs (Intel Xeon).", "Our DFT code, r²SCAN DFPT Γ-point phonons, permittivity and Born charges with their ground state (10 atoms, 5×5×5 k-mesh, further k-points of its own for the field's response): 52 s on 4 vCPUs (Intel Xeon 6975P-C).", "pydefect, finite-size charge corrections, 22 runs: 2 s each on 4 vCPUs, summing to 44 s.", "Its runs, timed or not, include those on the perfect crystal, and the semilocal search for the defect's structures."]}}